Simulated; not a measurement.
{"formula": "LiTlZnS2", "space_group": "I-4m2", "property": "refractive index and optical absorption", "method": {"name": "r²SCAN by independent particles, moved to HSE06's gap, without excitons, local fields, phonons or spin–orbit coupling", "program": "dft", "known_error": "In our tests on 54 crystals with direct gaps over 1.2 eV, it missed the refractive index measured below the gap by 3% on average, while Abbe numbers were about a quarter too high, and absorption near the edge was often only half the measured."}, "notes": ["If p, d or f levels of Tl form a band edge, spin–orbit coupling mixes them, which can shrink the spread between polarisations.", "The onsets share the error of HSE06's gap. In our tests on 56 compounds of Tl, Pb or Bi, HSE06 without spin–orbit coupling missed the measured gap by 0.5 eV on average, and was usually too wide.", "Coordinates of k are in the reciprocal axes of the conventional cell.", "The remaining notes are on the crystal's structure and ground state.", "The gap in r²SCAN is typically 20 to 30% too narrow, by our tests.", "With spin–orbit coupling a gap in r²SCAN is usually too narrow, so it needn't be nearer the real one than the gap without."], "caution": "Some of these results are doubtful; see the notes after them.", "values": {"refractive_index_at_long_wavelengths": 2.5, "electronic_permittivity": 6.24, "refractive_index_at_589_nm": 2.69, "refractive_index_at_589_nm_by_polarisation": {"across c": 2.68, "along c": 2.69}, "birefringence_at_long_wavelengths": 0.009, "birefringence_at_589_nm": 0.006, "abbe_number": null, "onset_of_direct_absorption_at_1_per_μm_eV": 2.74, "onset_above_band_gap_eV": 0.16, "onset_of_direct_absorption_at_10_per_μm_eV": 3.36, "direct_absorption_at_589_nm_per_μm": 0, "efficiency_of_an_ideal_solar_cell_0.5_μm_thick_by_direct_absorption_percent": 8.3}, "structure": {"cell": {"a": 3.95, "c": 13.284}, "sites": [["Li", "2a", 0, 0, 0], ["Tl", "2c", 0, 0.5, 0.25], ["Zn", "2b", 0, 0, 0.5], ["S", "4f", 0, 0.5, 0.6005]], "relaxed_in": "r²SCAN", "starting_structure": "a calculated one, made by putting other elements into a structure from the Materials Project or the Crystallography Open Database and relaxing it with the learned potential PET-OMat"}, "ground_state": {"method": "r²SCAN", "program": "dft", "energy_above_hull_meV_per_atom": 36, "magnetic_order": "none"}, "notes_on_the_results": {"notes": ["Every transition is moved up by 0.39 eV, which makes the least direct gap 2.57 eV, as in HSE06. That is also its band gap.", "The transition across r²SCAN's least direct gap, at the zone-boundary point k = (0, 0, 1), is allowed: its Kane energy 2|p|²/m is 2.05 eV, as a mean over polarisations (0.00 across c and 6.2 along c).", "Some polarisation reaches 1 per μm at 2.60 eV, and at 2.98 eV all of them do, a spread of 0.38 eV. By axis, it is first reached at 2.98 eV across c and 2.60 eV along c.", "Up to 10 eV, the mean ε₂, smoothed by 0.1 eV, has peaks of 13 at 5.3 eV, 7.0 at 6.9 eV and 6.2 at 8.7 eV.", "The mean index rises by 0.1908 from 656 to 486 nm, for an Abbe number of 8.8, which doesn't count, since the crystal absorbs at or near those wavelengths.", "Sunlight (AM1.5G) offers 5.3 mA/cm² above the band gap of 2.57 eV, of which a film 500 nm thick on a mirror, with no reflection at its front, absorbs 4.0. With only the radiative loss of a perfect absorber with that gap, a film's efficiency would be 8.3%.", "Spin–orbit coupling, which is left out, narrows the least direct gap by 0.12 eV, and may move the onsets by as much."]}, "run_times": {"this_property": ["HSE06 single point with band energies (5 atoms, 147 k-points, bands at 5 k-points): 8 s on 16 vCPUs (AMD EPYC).", "r²SCAN single point with independent-particle optics (5 atoms, 147 k-points, 41 bands, k·p interpolation between the k-points): 24 s on 4 vCPUs (Intel Xeon).", "r²SCAN single point with independent-particle optics (5 atoms, 147 k-points, 1 k-point for the optics, 9 empty bands): 7 s on 4 vCPUs (Intel Xeon).", "Together these used 4.2 vCPU-minutes."]}}